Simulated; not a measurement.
{"series": "Capture at the (0/-1) level of C_O in α-Al₂O₃, alone and with a neighbouring defect", "what_changes": "the neighbour", "about": "These values are gathered from the members' own records, and the series may have further members that aren't given here. A pair of members is compared in the methods that have both. The methods disagree on it if two put it in opposite orders, each by more than any stated margin, and it's otherwise too close to tell if one is within that margin. Signs are counted likewise. A percentage is null where the mean size is within the margin. Agreement between methods doesn't show that they're right.", "quantities": [{"quantity": "the level above the valence band, in eV", "methods_and_checks": ["DFT, in supercells of 120 to 224 sites, with the screened hybrid HSE06, r²SCAN with 1/ε∞ of exact exchange (DD-r²SCAN), the middle-range hybrid HISS and plain r²SCAN. Each has its own band edges and its own curves, along the line between the two charges' minima. A small v is a vacancy. HSE06's levels passed their lab check, missing 55 measured ones, mostly in Si, Ge and GaN, by 0.13 eV on average (10% of the gap), while HISS's and r²SCAN's failed it. HSE06's differences within a host missed by 0.14 eV, nearly their own mean size, its only three in oxides were about 0.4 eV too shallow, and no gate oxide or silicon nitride was checked."], "members": [{"member": "C_O", "HSE06": 3.74, "DD-r²SCAN": 4.88, "HISS": 4.42, "r²SCAN": 3.01}, {"member": "C_O–v_O", "note": "Its own record has further notes.", "HSE06": 4.98, "DD-r²SCAN": 6.06, "HISS": 5.69, "r²SCAN": 4.12}, {"member": "C_O–H_i", "HSE06": 3.61, "DD-r²SCAN": 4.8, "HISS": 4.3, "r²SCAN": 2.94}, {"member": "C_Al–C_O", "HSE06": 3.51, "DD-r²SCAN": 4.7, "HISS": 4.22, "r²SCAN": 2.79}, {"member": "C_O–C_O", "HSE06": 4.76, "DD-r²SCAN": 5.91, "HISS": 5.42, "r²SCAN": 4.05}, {"member": "C_O–N_O", "HSE06": 4.21, "DD-r²SCAN": 5.39, "HISS": 4.93, "r²SCAN": 3.46}, {"member": "C_O–Mg_Al", "note": "Its own record has further notes.", "HSE06": 3.38, "DD-r²SCAN": 4.24, "HISS": 3.9, "r²SCAN": 2.45}, {"member": "C_O–Si_Al", "HSE06": 4.76, "DD-r²SCAN": 5.99, "HISS": 5.52, "r²SCAN": 4.04}, {"member": "C_O–Cu_i", "HSE06": 4.99, "DD-r²SCAN": 6.16, "HISS": 5.61, "r²SCAN": 4.36}, {"member": "C_O–Zn_Al", "note": "0 is never the stable charge. Its own record has further notes.", "HSE06": 3.32, "DD-r²SCAN": 4.2, "HISS": 3.86}, {"member": "C_O–Ga_Al", "HSE06": 3.45, "DD-r²SCAN": 4.58, "HISS": 4.12, "r²SCAN": 2.72}, {"member": "C_O–Ge_Al", "HSE06": 4.42, "DD-r²SCAN": 5.65, "HISS": 5.17, "r²SCAN": 3.7}, {"member": "C_O–Y_Al", "note": "Its own record has further notes.", "HSE06": 3.91, "DD-r²SCAN": 5.07, "HISS": 4.61, "r²SCAN": 3.18}, {"member": "C_O–Zr_Al", "HSE06": 4.53, "DD-r²SCAN": 5.72, "HISS": 5.26, "r²SCAN": 3.82}, {"member": "C_O–Hf_Al", "HSE06": 4.58, "DD-r²SCAN": 5.77, "HISS": 5.31, "r²SCAN": 3.86}]}, {"quantity": "the mean of the two charges' relaxation energies, in eV", "methods_and_checks": ["DFT, in supercells of 120 to 224 sites, with the screened hybrid HSE06, r²SCAN with 1/ε∞ of exact exchange (DD-r²SCAN), the middle-range hybrid HISS and plain r²SCAN. Each has its own band edges and its own curves, along the line between the two charges' minima. A small v is a vacancy. These missed their lab check: 20 in HSE06, mostly in GaN, were too large by 0.17 eV on average (53% of their mean), as an offset and not a factor, though changes within a host were good to 28%."], "members": [{"member": "C_O", "HSE06": 1.43, "DD-r²SCAN": 1.53, "HISS": 1.54, "r²SCAN": 1.38}, {"member": "C_O–v_O", "note": "Its own record has further notes.", "HSE06": 1.4, "DD-r²SCAN": 1.48}, {"member": "C_O–H_i", "HISS": 1.68}, {"member": "C_Al–C_O", "HSE06": 1.41, "r²SCAN": 1.38}, {"member": "C_O–C_O", "HSE06": 1.35, "r²SCAN": 1.35}, {"member": "C_O–N_O", "HSE06": 1.64, "r²SCAN": 1.64}, {"member": "C_O–Mg_Al", "note": "Its own record has further notes.", "HSE06": 3.3, "DD-r²SCAN": 3.51, "HISS": 3.62, "r²SCAN": 3.03}, {"member": "C_O–Si_Al", "HSE06": 1.38, "r²SCAN": 1.37}, {"member": "C_O–Cu_i", "HSE06": 1.2, "DD-r²SCAN": 1.26, "HISS": 1.26}, {"member": "C_O–Zn_Al", "note": "0 is never the stable charge. Its own record has further notes.", "HSE06": 3.15, "DD-r²SCAN": 3.38, "HISS": 3.49, "r²SCAN": 2.8}, {"member": "C_O–Ga_Al"}, {"member": "C_O–Ge_Al", "r²SCAN": 1.3}, {"member": "C_O–Y_Al", "note": "Its own record has further notes.", "HSE06": 1.38, "DD-r²SCAN": 1.47, "HISS": 1.48, "r²SCAN": 1.34}, {"member": "C_O–Zr_Al", "HSE06": 1.14, "DD-r²SCAN": 1.2, "HISS": 1.21}, {"member": "C_O–Hf_Al", "HSE06": 1.17, "HISS": 1.24, "r²SCAN": 1.14}]}, {"quantity": "the classical barrier to capturing an electron, in eV, where the level is in the gap and the curves give one under 2.5", "methods_and_checks": ["DFT, in supercells of 120 to 224 sites, with the screened hybrid HSE06, r²SCAN with 1/ε∞ of exact exchange (DD-r²SCAN), the middle-range hybrid HISS and plain r²SCAN. Each has its own band edges and its own curves, along the line between the two charges' minima. A small v is a vacancy. These missed their lab check: half of 16 in HSE06 were 0.12 to 2.3 eV where the measured activation energy is under 0.09, so a high one doesn't show that the real capture is slow."], "members": [{"member": "C_O"}, {"member": "C_O–v_O", "note": "Its own record has further notes."}, {"member": "C_O–H_i"}, {"member": "C_Al–C_O"}, {"member": "C_O–C_O", "note": "DD-r²SCAN's and HISS's rest on an extended curve."}, {"member": "C_O–N_O"}, {"member": "C_O–Mg_Al", "note": "Its own record has further notes. HSE06's, DD-r²SCAN's and HISS's rest on an extended curve.", "HSE06": 0.01, "DD-r²SCAN": 0.02, "HISS": 0.0, "r²SCAN": 0.0}, {"member": "C_O–Si_Al"}, {"member": "C_O–Cu_i"}, {"member": "C_O–Zn_Al", "note": "0 is never the stable charge. Its own record has further notes. HSE06's, HISS's and r²SCAN's rest on an extended curve.", "HSE06": 0.0, "HISS": 0.0, "r²SCAN": 0.0}, {"member": "C_O–Ga_Al"}, {"member": "C_O–Ge_Al"}, {"member": "C_O–Y_Al", "note": "Its own record has further notes. DD-r²SCAN's rests on an extended curve."}, {"member": "C_O–Zr_Al"}, {"member": "C_O–Hf_Al"}]}, {"quantity": "the classical barrier to capturing a hole, in eV, where the level is in the gap and the curves give one under 2.5", "methods_and_checks": ["DFT, in supercells of 120 to 224 sites, with the screened hybrid HSE06, r²SCAN with 1/ε∞ of exact exchange (DD-r²SCAN), the middle-range hybrid HISS and plain r²SCAN. Each has its own band edges and its own curves, along the line between the two charges' minima. A small v is a vacancy. These missed their lab check: half of 16 in HSE06 were 0.12 to 2.3 eV where the measured activation energy is under 0.09, so a high one doesn't show that the real capture is slow."], "members": [{"member": "C_O", "note": "HSE06's, DD-r²SCAN's and HISS's rest on an extended curve."}, {"member": "C_O–v_O", "note": "Its own record has further notes. HSE06's and r²SCAN's rest on an extended curve."}, {"member": "C_O–H_i", "note": "HISS's rests on an extended curve."}, {"member": "C_Al–C_O", "note": "r²SCAN's rests on an extended curve."}, {"member": "C_O–C_O"}, {"member": "C_O–N_O", "note": "HSE06's, HISS's and r²SCAN's rest on an extended curve."}, {"member": "C_O–Mg_Al", "note": "Its own record has further notes. HSE06's is not found, as the level stops moving."}, {"member": "C_O–Si_Al"}, {"member": "C_O–Cu_i", "note": "HSE06's is over 2.5. r²SCAN's rests on an extended curve."}, {"member": "C_O–Zn_Al", "note": "0 is never the stable charge. Its own record has further notes. HSE06's is not found, as the level stops moving."}, {"member": "C_O–Ga_Al", "note": "HSE06's, DD-r²SCAN's, HISS's and r²SCAN's rest on an extended curve."}, {"member": "C_O–Ge_Al"}, {"member": "C_O–Y_Al", "note": "Its own record has further notes. HSE06's and HISS's rest on an extended curve."}, {"member": "C_O–Zr_Al", "note": "HSE06's is over 2.5."}, {"member": "C_O–Hf_Al", "note": "HSE06's is over 2.5."}]}]}